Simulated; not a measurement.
{"formula": "TaNb14Au", "space_group": "P4/mmm", "property": "Mössbauer parameters", "of": {"nucleus": "197Au"}, "method": {"name": "r²SCAN", "program": "dft", "known_error": "Those of linear gold(I) were 11 to 38% too small, and those of square-planar gold(III) up to 1.9 mm/s off, most of all where the measured one is near zero."}, "notes": ["Spin–orbit coupling is left out, which can move the gradients at and beside Ta and Au. In our tests it moved some heavy elements' by next to nothing, and Bi's in Bi₂Se₃ by over half.", "The line was fitted to shifts from −1.47 to +2.45 mm/s, so one outside that range may be further off."], "values": {"sites": {"Au": {"isomer_shift_mm_per_s": null, "quadrupole_splitting_mm_per_s": -0.04, "Vzz_1e21_V_per_m2": -0.38, "asymmetry": 0, "Vzz_axis": "along c"}}}, "structure": {"cell": {"a": 6.594, "c": 6.59}, "sites": [["Ta", "1a", 0, 0, 0], ["Nb", "1b", 0, 0, 0.5], ["Nb", "1d", 0.5, 0.5, 0.5], ["Nb", "2e", 0, 0.5, 0.5], ["Nb", "2f", 0, 0.5, 0], ["Nb", "8r", 0.2473, 0.2473, 0.2533], ["Au", "1c", 0.5, 0.5, 0]], "relaxed_in": "r²SCAN", "starting_structure": "a calculated one from the Alexandria database"}, "ground_state": {"method": "r²SCAN", "program": "dft", "energy_above_hull_meV_per_atom": 0, "magnetic_order": "none"}, "notes_on_the_results": {"notes": ["The parameters are for atoms at rest. Velocities are for the γ ray of 77.3 keV. The splitting has the sign of eQVzz, for the ground level's tabulated quadrupole moment Q of +547 mb (Stone, IAEA, INDC(NDS)-0833, 2021).", "At Au the isomer shift comes out as +4.47 mm/s.", "At Au, a coarser mesh of k-points changes the quadrupole splitting by 0.01 mm/s.", "By Löwdin's projections in the DFT code, Au's d orbitals hold 9.41 electrons, and dxy + dx²−y² − (dxz + dyz)/2 − dz² is 0.00, with z along the axis of Vzz. These counts move charge from anions to cations, so they compare only between sites with like neighbours, and to about 0.03 electron. A positive imbalance makes Vzz more positive, but uneven p orbitals, which aren't counted, often outweigh it.", "The isomer shift is against a source in Pt, from the density at the nucleus by a straight line that is fitted to the measured shifts of 12 sites. It misses those by nearly a fifth of their range, so the shift isn't given as a value."]}, "run_times": {"this_property": ["r²SCAN single point with electric field gradients (16 atoms, 640 k-points): 76 s on 4 vCPUs (Intel Xeon).", "r²SCAN single point with electric field gradients on a coarser k-mesh as a check (16 atoms, 320 k-points): 3.6 min on 4 vCPUs (Intel Xeon).", "r²SCAN single point (16 atoms, 686 k-points): 24 s on 16 vCPUs (AMD EPYC).", "Together these used 26 vCPU-minutes."]}}